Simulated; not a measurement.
{"formula": "WO3", "space_group": "P4/nmm", "property": "elastic stiffness", "method": {"name": "r²SCAN, from the stresses under strains of about 1% with the atoms relaxed, at 0 K", "program": "dft", "known_error": "In our tests of r²SCAN on semiconductors and insulators without moments, the bulk modulus was typically 6% from the measured one (167 crystals), and the shear modulus 4%, mostly too high (57)."}, "notes": ["The constants are the independent ones, in Voigt's notation, with x along a and y in the plane of a and b.", "The first three moduli are a polycrystal's, as Hill's means of Reuss's and Voigt's bounds, and they give the sound speeds and the Debye temperature. The hydrostatic bulk modulus is a single crystal's, in the limit of zero pressure. The minimum conductivity is Cahill's estimate of what vibrations alone would carry in the same solid fully disordered, at high temperature, and isn't the crystal's.", "An elastically stable crystal can still have unstable vibrations.", "The values leave out spin–orbit coupling.", "The remaining notes are on the crystal's structure and ground state.", "A real form can lie above another if it is made at high pressure or temperature. DFT can also misrank two forms, as r²SCAN puts rutile above anatase, and hcp Co above bcc."], "caution": "Some of these results are doubtful; see the notes after them.", "values": {"bulk_modulus_GPa": 166, "shear_modulus_GPa": 97.7, "young_modulus_GPa": 245, "poisson_ratio": 0.25, "elastically_stable": true, "elastic_constants_GPa": {"C11": 354, "C12": 196, "C13": 89.5, "C33": 178, "C44": 60.7, "C66": 285}, "density_g_per_cm3": 6.9, "hydrostatic_bulk_modulus_GPa": 149, "bulk_modulus_bounds_GPa": [149, 182], "shear_modulus_bounds_GPa": [80.1, 115], "universal_anisotropy_index": 2.4, "bulk_over_shear_modulus": 1.69, "young_moduli_along_x_y_z_GPa": [235, 235, 149], "linear_compressibilities_along_x_y_z_per_TPa": [1.08, 1.08, 4.53], "longitudinal_sound_speed_km_per_s": 6.55, "transverse_sound_speed_km_per_s": 3.76, "mean_sound_speed_km_per_s": 4.18, "debye_temperature_K": 517, "minimum_lattice_thermal_conductivity_W_per_m_K": 1.4}, "measured": ["Measured on WO3 (phase not stated): Debye temperature 380 K (1 to 55 K, calorimetric, heat capacity).", "Measured on WO3 (P21/c): bulk modulus 27 GPa.", "Measured on WO3 (P21/c): density 7.16 g/cm³ (specific gravity).", "Measured on WO3 (P21/c): density 7.16 g/cm³ (crystalline, approximate)."], "structure": {"origin_choice": 2, "cell": {"a": 5.301, "c": 3.969}, "sites": [["W", "2c", 0.25, 0.25, 0.0699], ["O", "2c", 0.25, 0.25, 0.5082], ["O", "4d", 0, 0, 0]], "relaxed_in": "r²SCAN", "starting_structure": "a calculated one from the Materials Project"}, "ground_state": {"method": "r²SCAN", "program": "dft", "energy_above_hull_meV_per_atom": 10, "magnetic_order": "none"}, "notes_on_the_results": {"notes": ["The crystal is so anisotropic that its polycrystal's shear modulus, and what follows from that, is only a rough guide.", "The remaining notes are on the crystal's structure and ground state.", "The crystal lies 10 meV per atom above another structure of this formula, a measured one (COD 2106293) in space group P-1.", "At its size, the gap in r²SCAN is typically 20 to 40% too narrow, by our tests, and can be under half the real one."]}, "run_times": {"this_property": ["r²SCAN relaxation in a fixed cell for the elastic constants, 4 runs (8 atoms, 448 k-points, 4 steps): 12 to 21 s each on 16 vCPUs, summing to 58 s."]}}